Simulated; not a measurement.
{"formula": "BaPtTaO6", "space_group": "P312", "property": "magnetic moments under pressure", "method": {"name": "r²SCAN, from cells of slightly less and more volume with the shape and atoms relaxed, at 0 K", "program": "dft", "known_error": "In our tests of r²SCAN on three strongly magnetic metals, the net moment's fall with pressure was within 12% of the measured one in two of them, but three times too small in YFe₂, and in 29 crystals whose d ln m/d ln V was 1 or more, another meta-GGA found no magnetic order in half, and typically differed by a factor of two in the rest."}, "notes": ["The values leave out spin–orbit coupling.", "The remaining notes are on the crystal's structure and ground state.", "Without a U, r²SCAN can turn an insulating oxide or halide with moments into a metal.", "The magnetic orders were compared without spin–orbit coupling, which is strong on Pt, and can change which is lowest.", "r²SCAN can give a metal moments that are too large, or that the real one lacks, and can choose the wrong order."], "caution": "The crystal's structure or ground state is in some doubt; see the notes after the results.", "values": {"log_moment_slope_with_log_volume": 0.1, "hydrostatic_bulk_modulus_GPa": 87.8}, "structure": {"cell": {"a": 5.31, "c": 5.761}, "sites": [["Ba", "1a", 0, 0, 0], ["Pt", "1d", "1/3", "2/3", 0.5], ["Ta", "1f", "2/3", "1/3", 0.5], ["O", "6l", 0.3823, -0.0009, 0.6915]], "relaxed_in": "r²SCAN", "starting_structure": "a calculated one from the Alexandria database"}, "ground_state": {"method": "r²SCAN", "program": "dft", "energy_above_hull_meV_per_atom": 113, "magnetic_order": "ferromagnetic", "kind_of_order_is_decided_in_this_method": false}, "notes_on_the_results": {"notes": ["With 2% less and more volume (steps of 0.02 in ln V), and the shape and atoms relaxed, in the same magnetic order, the pressure changes by +1.83 and −1.68 GPa, which is a bulk modulus of 87.8 GPa. Each 1% of volume changes a by 0.17% and c by 0.66%.", "The integral of the spin density's size, which is 0.12 μB per atom, changes by −0.21% when squeezed and by +0.20% when stretched, so d ln m/d ln V is 0.10. The net moment doesn't change.", "The remaining notes are on the crystal's structure and ground state.", "The magnetic order is undecided, since the lowest states are too close to rank with confidence.", "A distortion to a lower symmetry strains the crystal by up to 1.0% and shifts atoms by up to 0.04 Å, which is averaged out in the structure that is given.", "Spin–orbit coupling takes the ground state's density of states at the Fermi level from 0.15 to 0.25 per eV per atom."]}, "run_times": {"this_property": ["r²SCAN relaxation in a fixed cell, 7 runs (9 atoms, 700 k-points, spin-polarised): from 35 s (1 step) to 93 s (6 steps) on 16 vCPUs (AMD EPYC), summing to 7.5 min."]}}